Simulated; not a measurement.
{"formula": "ScCu", "space_group": "Pm-3m", "property": "relaxed structure and ground state", "method": {"name": "optB88-vdW", "program": "VASP 6.6.1", "in_general": "The crystal is relaxed with density functional theory in VASP, a plane-wave PAW code, using optB88-vdW, a nonlocal van der Waals functional, with spin. DFT starts from a learned potential's guess (PET-MAD or PET-OMat) where that lies near the starting structure, and from the starting structure too where the guess goes far. A few collinear magnetic orders are tried wherever a moment survives, and the relaxation keeps the starting symmetry unless such an order lowers it. All this is at 0 K, for perfectly ordered crystals, without zero-point energy, spin–orbit coupling or a Hubbard U. VASP gives the energies, forces and stresses, and our own optimiser moves the atoms and the cell, with the stress corrected for the finite cutoff."}, "structure": {"cell": {"a": 3.241}, "sites": [["Sc", "1a", 0, 0, 0], ["Cu", "1b", 0.5, 0.5, 0.5]], "relaxed_in": "optB88-vdW", "starting_structure": "a measured one from the Crystallography Open Database", "before_relaxation": {"space_group": "Pm-3m", "cell": {"a": 3.256}, "sites": [["Sc", "1a", 0, 0, 0], ["Cu", "1b", 0.5, 0.5, 0.5]]}}, "values": {"volume_Å3_per_atom": 17.03, "density_g_per_cm3": 5.29, "formation_energy_eV_per_atom": -0.333, "band_gap_eV": 0.0, "magnetic_order": "none"}, "measured": ["Measured at an unlisted temperature: a = 3.256 Å (Transactions of the Metallurgical Society of AIME 224, 1082, 1962; COD 1523972). The relaxed volume is 1.4% smaller."], "notes_on_the_results": {"notes": ["Relaxed ScCu: space group Pm-3m, 2 atoms in the primitive cell, 17.03 Å³ per atom, 5.29 g/cm³", "Neighbours: Sc has 8 Cu at 2.81 Å and 6 Sc at 3.24 Å. Cu has 8 Sc at 2.81 Å and 6 Cu at 3.24 Å.", "Formation energy: −0.333 eV per atom, from hcp Sc (space group P6_3/mmc) and fcc Cu (space group Fm-3m).", "Magnetism: no moments. No lower state came from starting with parallel spins.", "Band gap (optB88-vdW): none, so it is a metal. The density of states at the Fermi level, averaged over about 0.1 eV, is 0.65 per eV per atom."]}, "run_times": {"this_calculation": ["VASP, optB88-vdW single point, 3 runs (2 atoms, light settings): from 11 s (1,372 k-points) to 22 s (1,372 k-points, spin-polarised) on 16 vCPUs, summing to 53 s.", "The learned potential PET-OMat, finite-difference Hessian to precondition DFT's relaxation, 2 runs (2 atoms): 8 to 10 s each on 4 vCPUs (Intel Xeon).", "VASP, optB88-vdW relaxation, 2 runs (2 atoms, 3 steps): 32 s (1,372 k-points) and 49 s (3,456 k-points) on 16 vCPUs.", "VASP, optB88-vdW single point with band energies (2 atoms, 1,372 k-points, bands at 140 k-points): 21 s on 16 vCPUs (Intel Xeon).", "Together these used 43 vCPU-minutes."]}}